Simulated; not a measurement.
{"material": "Au(111) on SiC(11−20) (4H structure)", "family": "metal films on covalent crystals", "design": {"metal": "Au(111)", "substrate": "4H-SiC(11-20)"}, "interface": "Au(111) on SiC(11−20) (4H structure)", "metal_structure": "fcc", "model": "A clean film on a clean face, at 0 K. It is strained to a common cell with at least six of its atoms to a layer, and never to a smaller one or a multiple of that, even where the two lattices match, so it usually meets the face at many different sites. The work of adhesion is the work to part them, or twice the metal's surface energy if that is less. The contact angle follows from it by the Young–Dupré equation.", "method": "r²SCAN+rVV10 with PAW at 450 eV, in the DFT code. The learned potential PET-MAD searched for the face's reconstruction and the film's placing, and DFT relaxed the lowest that it found, with the ceramic's lower half held and the film's outer layers rigid. There is no dipole correction. Each material's crystal and surface energy, and an insulator's band edges, were calculated once beforehand, and aren't among this design's timed runs.", "check_against_measurements": {"summary": "This method failed its check. The work of adhesion was compared with published wetting, mostly read at second hand. Nearly all is of liquid drops, whose works were divided by 0.78, the median ratio of the liquids' measured tensions to the calculated surface energies. On 27 pairs, changes were 0.65 J/m² off, where 0.45 was allowed and predicting none gives 0.61, and the values were 0.7 J/m² too high on average, perhaps because the measured faces were oxidised. Changes of metal on one crystal were 0.44 off, against 0.70, and changes of crystal 0.92, against 0.36. The angle was not scored, and the height and the barrier are unchecked. Only six of the listed crystals were compared, and no film of Sb, Bi or a compound.", "properties": {}}, "known_limit": "The work to part is the strained film's, while the metal's surface energy is the unstrained one. The contact angle, the cap on the work of adhesion and any interface energy therefore mix the two, and may be biased where the strain changes the film's area by over 5%, as it does in this cell. The size of that bias wasn't calculated.", "work_of_adhesion_J_per_m2": 2.27, "work_to_part_J_per_m2": 2.27, "work_to_part_before_sides_relax_J_per_m2": 2.93, "work_to_part_by_PET_MAD_J_per_m2": 1.67, "given_back_as_sides_relax_J_per_m2": {"film": 0.22, "ceramic": 0.44}, "contact_angle_degrees": 32, "metal_surface_energy_J_per_m2": 1.22, "ceramic_surface_energy_mean_of_both_faces_J_per_m2": 3.26, "first_layer_above_highest_ceramic_atom_angstrom": 2.09, "first_layer_to_nearest_ceramic_atom": {"Au–Si": {"least_angstrom": 2.38, "mean_angstrom": 2.64, "film_atoms": 14, "film_atoms_near_the_least": 9, "near_means_within_angstrom": 0.35}, "Au–C": {"least_angstrom": 2.18, "mean_angstrom": 2.61, "film_atoms": 14, "film_atoms_near_the_least": 8, "near_means_within_angstrom": 0.35}}, "in_the_top_angstrom_of_a_cell_of_the_bare_face": "4 C and 4 Si", "area_angstrom2": 107.2, "film_principal_strains": [0.0605, -0.008], "angle_as_laid_between_film_shortest_in_plane_bond_and_face_shortest_repeat_degrees": 28.4, "k_mesh": [5, 2, 1], "electron_barrier_with_HSE06_edges_eV": 1.6, "ceramic_HSE06_gap_on_its_mesh_eV": 3.14, "barrier_range_over_the_middle_atoms_eV": 0.21, "barrier_definition": "The bulk's HSE06 conduction edge, lined up on the electrostatic potential at the slab's middle atoms, less the slab's r²SCAN+rVV10 Fermi level. The range is the span of those atoms' line-ups. That span is between single sites of a thin, relaxed slab, and isn't the mean's error. In 173 test designs the innermost atoms alone moved the mean by at most about 0.25 eV.", "bulk_HSE06_and_r2SCAN_edges_seconds_on_16_CPUs": 20, "crystals": ["SiC is indexed in P63mc, with a = 3.075 Å, c = 10.067 Å, as DFT relaxed it. It started from the Materials Project's entry mp-11714, which PET-MAD relaxed first."], "structure_relaxed_by_PET_MAD": {"cell_angstrom": [[5.326, 0.0, 0.0], [0.0, 20.133, 0.0], [0.0, 0.0, 27.935]], "elements": ["Si", "Si", "Si", "Si", "Si", "Si", "Si", "Si", "C", "C", "C", "C", "C", "C", "C", "C", "Si", "Si", "Si", "Si", "Si", "Si", "Si", "Si", "C", "C", "C", "C", "C", "C", "C", "C", "Si", "Si", "Si", "Si", "Si", "Si", "Si", "Si", "C", "C", "C", "C", "C", "C", "C", "C", "Si", "Si", "Si", "Si", "Si", "Si", "C", "C", "C", "C", "C", "C", "Si", "Si", "C", "C", "Si", "Si", "Si", "Si", "Si", "Si", "Si", "Si", "C", "C", "C", "C", "C", "C", "C", "C", "Si", "Si", "Si", "Si", "C", "C", "C", "C", "Si", "Si", "Si", "Si", "C", "C", "C", "C", "Au", "Au", "Au", "Au", "Au", "Au", "Au", "Au", "Au", "Au", "Au", "Au", "Au", "Au", "Au", "Au", "Au", "Au", "Au", "Au", "Au", "Au", "Au", "Au", "Au", "Au", "Au", "Au", "Au", "Au", "Au", "Au", "Au", "Au", "Au", "Au", "Au", "Au", "Au", "Au", "Au", "Au", "Au", "Au", "Au", "Au", "Au", "Au", "Au", "Au", "Au", "Au", "Au", "Au", "Au", "Au"], "positions_angstrom": [[2.496, 9.962, 5.727], [2.496, 20.029, 5.727], [2.832, 4.929, 5.728], [2.832, 14.996, 5.728], [4.251, 7.463, 5.771], [4.251, 17.53, 5.771], [1.077, 2.43, 5.772], [1.077, 12.497, 5.772], [2.67, 8.221, 5.5], [2.67, 18.287, 5.5], [2.658, 3.188, 5.5], [2.658, 13.254, 5.5], [4.407, 5.729, 5.589], [4.407, 15.796, 5.589], [0.92, 0.696, 5.589], [0.92, 10.763, 5.589], [5.321, 10.085, 7.027], [5.321, 0.018, 7.027], [0.006, 5.052, 7.027], [0.006, 15.118, 7.027], [1.783, 7.565, 6.996], [1.783, 17.632, 6.996], [3.544, 2.532, 6.996], [3.544, 12.598, 6.996], [0.022, 8.208, 7.049], [0.022, 18.274, 7.049], [5.305, 3.175, 7.049], [5.305, 13.241, 7.049], [1.762, 5.681, 7.034], [1.762, 15.748, 7.034], [3.565, 0.648, 7.034], [3.565, 10.714, 7.034], [2.663, 10.066, 8.603], [2.663, -0.0, 8.603], [2.663, 5.033, 8.603], [2.663, 15.1, 8.603], [4.438, 7.549, 8.603], [4.438, 17.616, 8.603], [0.888, 2.516, 8.603], [0.888, 12.583, 8.603], [2.663, 8.18, 8.603], [2.663, 18.246, 8.603], [2.663, 3.146, 8.603], [2.663, 13.213, 8.603], [4.438, 5.656, 8.603], [4.438, 15.723, 8.603], [0.888, 0.623, 8.603], [0.888, 10.69, 8.603], [-0.006, 10.068, 10.144], [-0.004, 0.01, 10.143], [0.003, 5.03, 10.129], [0.008, 15.1, 10.144], [1.773, 7.545, 10.134], [1.778, 17.612, 10.13], [0.002, 8.183, 10.127], [0.005, 18.25, 10.144], [-0.008, 3.145, 10.146], [0.003, 13.206, 10.146], [1.776, 5.653, 10.131], [1.785, 15.722, 10.136], [3.542, 2.516, 10.142], [3.551, 12.581, 10.141], [3.546, 0.63, 10.124], [3.54, 10.689, 10.142], [2.64, 10.062, 11.704], [2.644, 0.008, 11.664], [2.678, 5.015, 11.682], [2.694, 15.106, 11.696], [4.425, 7.533, 11.654], [4.446, 17.621, 11.711], [0.868, 2.534, 11.729], [0.897, 12.558, 11.704], [2.676, 8.188, 11.674], [2.691, 18.27, 11.652], [2.631, 3.141, 11.692], [2.649, 13.226, 11.683], [4.424, 5.67, 11.646], [4.45, 15.735, 11.7], [0.882, 0.655, 11.692], [0.875, 10.666, 11.721], [5.219, 9.967, 13.186], [5.27, 20.127, 13.178], [0.049, 5.066, 13.138], [0.096, 15.061, 13.168], [0.01, 8.109, 13.16], [0.033, 18.3, 13.183], [5.224, 3.237, 13.173], [5.327, 13.224, 13.17], [1.75, 7.5, 13.144], [1.721, 17.639, 13.095], [3.557, 2.466, 13.176], [3.614, 12.58, 13.151], [1.784, 5.662, 13.147], [1.767, 15.818, 13.12], [3.541, 0.612, 13.15], [3.562, 10.745, 13.149], [10.948, 20.874, 15.47], [8.021, 19.628, 14.939], [10.764, 23.679, 15.384], [8.077, 22.554, 15.461], [10.145, 26.935, 14.92], [7.844, 25.33, 15.216], [10.863, 29.942, 15.582], [7.746, 28.187, 15.414], [11.085, 32.728, 15.257], [8.182, 30.902, 15.274], [10.439, 35.477, 15.528], [8.266, 33.767, 15.316], [10.339, 38.212, 15.362], [7.798, 36.662, 15.204], [7.204, 21.033, 17.782], [9.78, 19.605, 17.738], [7.12, 23.961, 17.747], [9.831, 22.499, 17.772], [7.08, 26.773, 17.753], [9.77, 25.429, 17.405], [7.219, 29.684, 17.798], [9.8, 28.227, 17.668], [7.115, 32.539, 17.7], [9.774, 31.166, 17.784], [7.128, 35.435, 17.705], [9.808, 33.987, 17.804], [7.147, 38.34, 17.453], [9.711, 36.924, 17.781], [8.878, 21.07, 20.068], [6.216, 19.632, 20.068], [8.878, 23.946, 20.068], [6.216, 22.508, 20.068], [8.878, 26.823, 20.068], [6.216, 25.385, 20.068], [8.878, 29.699, 20.068], [6.216, 28.261, 20.068], [8.878, 32.575, 20.068], [6.216, 31.137, 20.068], [8.878, 35.451, 20.068], [6.216, 34.013, 20.068], [8.878, 38.327, 20.068], [6.216, 36.889, 20.068], [10.654, 21.07, 22.435], [7.991, 19.632, 22.435], [10.654, 23.946, 22.435], [7.991, 22.508, 22.435], [10.654, 26.823, 22.435], [7.991, 25.385, 22.435], [10.654, 29.699, 22.435], [7.991, 28.261, 22.435], [10.654, 32.575, 22.435], [7.991, 31.137, 22.435], [10.654, 35.451, 22.435], [7.991, 34.013, 22.435], [10.654, 38.327, 22.435], [7.991, 36.889, 22.435]]}, "structure_relaxed_by_DFT": {"cell_angstrom": [[5.326, 0.0, 0.0], [0.0, 20.133, 0.0], [0.0, 0.0, 27.935]], "elements": ["Si", "Si", "Si", "Si", "Si", "Si", "Si", "Si", "C", "C", "C", "C", "C", "C", "C", "C", "Si", "Si", "Si", "Si", "Si", "Si", "Si", "Si", "C", "C", "C", "C", "C", "C", "C", "C", "Si", "Si", "Si", "Si", "Si", "Si", "Si", "Si", "C", "C", "C", "C", "C", "C", "C", "C", "Si", "Si", "Si", "Si", "Si", "Si", "C", "C", "C", "C", "C", "C", "Si", "Si", "C", "C", "Si", "Si", "Si", "Si", "Si", "Si", "Si", "Si", "C", "C", "C", "C", "C", "C", "C", "C", "Si", "Si", "Si", "Si", "C", "C", "C", "C", "Si", "Si", "Si", "Si", "C", "C", "C", "C", "Au", "Au", "Au", "Au", "Au", "Au", "Au", "Au", "Au", "Au", "Au", "Au", "Au", "Au", "Au", "Au", "Au", "Au", "Au", "Au", "Au", "Au", "Au", "Au", "Au", "Au", "Au", "Au", "Au", "Au", "Au", "Au", "Au", "Au", "Au", "Au", "Au", "Au", "Au", "Au", "Au", "Au", "Au", "Au", "Au", "Au", "Au", "Au", "Au", "Au", "Au", "Au", "Au", "Au", "Au", "Au"], "positions_angstrom": [[2.496, 9.962, 5.727], [2.496, 20.029, 5.727], [2.832, 4.929, 5.728], [2.832, 14.996, 5.728], [4.251, 7.463, 5.771], [4.251, 17.53, 5.771], [1.077, 2.43, 5.772], [1.077, 12.497, 5.772], [2.67, 8.221, 5.5], [2.67, 18.287, 5.5], [2.658, 3.188, 5.5], [2.658, 13.254, 5.5], [4.407, 5.729, 5.589], [4.407, 15.796, 5.589], [0.92, 0.696, 5.589], [0.92, 10.763, 5.589], [5.321, 10.085, 7.027], [5.321, 0.018, 7.027], [0.006, 5.052, 7.027], [0.006, 15.118, 7.027], [1.783, 7.565, 6.996], [1.783, 17.632, 6.996], [3.544, 2.532, 6.996], [3.544, 12.598, 6.996], [0.022, 8.208, 7.049], [0.022, 18.274, 7.049], [5.305, 3.175, 7.049], [5.305, 13.241, 7.049], [1.762, 5.681, 7.034], [1.762, 15.748, 7.034], [3.565, 0.648, 7.034], [3.565, 10.714, 7.034], [2.663, 10.066, 8.603], [2.663, -0.0, 8.603], [2.663, 5.033, 8.603], [2.663, 15.1, 8.603], [4.438, 7.549, 8.603], [4.438, 17.616, 8.603], [0.888, 2.516, 8.603], [0.888, 12.583, 8.603], [2.663, 8.18, 8.603], [2.663, 18.246, 8.603], [2.663, 3.146, 8.603], [2.663, 13.213, 8.603], [4.438, 5.656, 8.603], [4.438, 15.723, 8.603], [0.888, 0.623, 8.603], [0.888, 10.69, 8.603], [-0.004, 10.065, 10.141], [-0.002, 0.009, 10.141], [0.002, 5.028, 10.128], [0.008, 15.1, 10.141], [1.773, 7.546, 10.129], [1.777, 17.614, 10.126], [0.003, 8.184, 10.125], [0.006, 18.252, 10.142], [-0.009, 3.147, 10.144], [0.004, 13.208, 10.141], [1.773, 5.655, 10.127], [1.781, 15.725, 10.13], [3.543, 2.517, 10.136], [3.554, 12.583, 10.134], [3.551, 0.633, 10.118], [3.546, 10.692, 10.135], [2.646, 10.059, 11.686], [2.645, 0.007, 11.649], [2.681, 5.012, 11.668], [2.692, 15.108, 11.684], [4.423, 7.531, 11.649], [4.441, 17.623, 11.701], [0.873, 2.536, 11.72], [0.906, 12.559, 11.688], [2.678, 8.19, 11.664], [2.689, 18.273, 11.638], [2.634, 3.143, 11.681], [2.653, 13.23, 11.671], [4.424, 5.67, 11.643], [4.447, 15.739, 11.695], [0.886, 0.657, 11.687], [0.884, 10.67, 11.711], [5.234, 9.973, 13.176], [5.276, 20.128, 13.17], [0.043, 5.073, 13.143], [0.099, 15.07, 13.152], [0.013, 8.115, 13.144], [0.032, 18.305, 13.165], [5.224, 3.24, 13.155], [5.33, 13.234, 13.141], [1.746, 7.502, 13.126], [1.731, 17.66, 13.096], [3.558, 2.469, 13.161], [3.619, 12.584, 13.135], [1.782, 5.668, 13.122], [1.764, 15.832, 13.092], [3.545, 0.614, 13.13], [3.576, 10.752, 13.116], [10.931, 20.9, 15.443], [7.98, 19.612, 14.854], [10.772, 23.694, 15.342], [8.069, 22.559, 15.419], [10.172, 26.939, 14.923], [7.854, 25.35, 15.164], [10.844, 29.942, 15.553], [7.756, 28.186, 15.368], [11.108, 32.737, 15.183], [8.158, 30.882, 15.198], [10.49, 35.492, 15.5], [8.315, 33.735, 15.298], [10.308, 38.227, 15.319], [7.854, 36.584, 15.134], [7.215, 21.043, 17.708], [9.775, 19.61, 17.667], [7.12, 23.972, 17.68], [9.836, 22.491, 17.695], [7.067, 26.78, 17.679], [9.754, 25.426, 17.367], [7.229, 29.684, 17.721], [9.804, 28.241, 17.599], [7.1, 32.539, 17.622], [9.747, 31.199, 17.697], [7.148, 35.441, 17.633], [9.815, 34.004, 17.731], [7.176, 38.356, 17.307], [9.742, 36.933, 17.727], [8.868, 21.076, 19.948], [6.206, 19.638, 19.948], [8.868, 23.952, 19.948], [6.206, 22.514, 19.948], [8.868, 26.828, 19.948], [6.206, 25.39, 19.948], [8.868, 29.704, 19.948], [6.206, 28.266, 19.948], [8.868, 32.58, 19.948], [6.206, 31.142, 19.948], [8.868, 35.456, 19.948], [6.206, 34.018, 19.948], [8.868, 38.333, 19.948], [6.206, 36.895, 19.948], [10.644, 21.076, 22.315], [7.981, 19.638, 22.315], [10.644, 23.952, 22.315], [7.981, 22.514, 22.315], [10.644, 26.828, 22.315], [7.981, 25.39, 22.315], [10.644, 29.704, 22.315], [7.981, 28.266, 22.315], [10.644, 32.58, 22.315], [7.981, 31.142, 22.315], [10.644, 35.456, 22.315], [7.981, 34.018, 22.315], [10.644, 38.333, 22.315], [7.981, 36.895, 22.315]]}, "run_times": ["search of a film's placings with PET-MAD (152 atoms): 128 s on 16 vCPUs (Intel Xeon).", "r²SCAN+rVV10 relaxation of a slab, 5 runs (56 to 152 atoms): 95 to 883 s each on 16 vCPUs (AMD EPYC, Intel Xeon).", "r²SCAN+rVV10 levels of a slab (152 atoms): 229 s on 16 vCPUs (AMD EPYC)."]}